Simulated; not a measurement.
{"formula": "Zr6VSb2", "space_group": "P-62m", "property": "plasma frequency and Fermi velocity", "method": {"name": "r²SCAN", "program": "The DFT code and BoltzTraP2 26.3.1", "known_error": "In our tests on 28 metals, its plasma frequencies missed the measured ones by 13% in the median and were mostly too high, most of all in the magnets Fe and FeSn, at 1.7 and 2.6 times the measured."}, "notes": ["BoltzTraP2 interpolated the bands from 655 irreducible k-points. The sums over the Fermi surface are at 300 K, without spin–orbit coupling, averaged over magnetic domains. The plasma frequency is Drude's, unscreened. All electrons are taken to have one mean free path λ, which isn't calculated. Correlations that make electrons heavier are left out.", "These are the figures of the magnetic order that is given, and can change much with that order.", "The remaining notes are on the crystal's structure and ground state.", "r²SCAN can give a metal moments that are too large, or that the real one lacks, and can choose the wrong order."], "caution": "The crystal's structure or ground state is in some doubt; see the notes after the results.", "values": {"plasma_frequency_eV": 1.62, "rms_fermi_velocity_1e5_m_per_s": 1.67, "resistivity_times_mean_free_path_1e-16_ohm_m2": 35.0, "lowest_plasma_frequency_eV": 1.51, "highest_plasma_frequency_eV": 1.82, "resistivity_times_mean_free_path_along_best_axis_1e-16_ohm_m2": 29.5, "resistivity_times_mean_free_path_along_worst_axis_1e-16_ohm_m2": 38.5}, "structure": {"cell": {"a": 7.779, "c": 3.777}, "sites": [["Zr", "3f", 0.4016, 0, 0], ["Zr", "3g", 0.7561, 0, 0.5], ["V", "1a", 0, 0, 0], ["Sb", "2d", "1/3", "2/3", 0.5]], "relaxed_in": "r²SCAN", "starting_structure": "a calculated one from the Alexandria database"}, "ground_state": {"method": "r²SCAN", "program": "dft", "energy_above_hull_meV_per_atom": 18, "magnetic_order": "antiferromagnetic"}, "notes_on_the_results": {"notes": ["The plasma frequency is 1.51 eV in the ab plane and 1.82 along c, with a root mean square of 1.62. On their own k-mesh, these sums have 0.79 states per eV and atom at the Fermi level.", "The resistivity times λ is 38.5 × 10⁻¹⁶ Ω m² in the ab plane and 29.5 along c, with a harmonic mean of 35.0.", "The remaining notes are on the crystal's structure and ground state.", "In its magnetic order, a distortion strains the crystal by up to 0.5% and shifts atoms by up to 0.05 Å, which is averaged out in the structure that is given."]}, "run_times": {"this_property": ["r²SCAN single point with band energies, 8 runs (18 atoms, 512 k-points, spin-polarised): from 2.2 min (bands at 38 k-points) to 4.6 min (bands at 320 k-points) on 16 vCPUs (AMD EPYC), summing to 28 min.", "BoltzTraP2, band interpolation and Boltzmann transport, 4 runs (18 atoms, 20 bands): from 4 s (38 irreducible k-points) to 7 s (655 irreducible k-points) on 4 vCPUs (AMD EPYC), summing to 20 s.", "Together these used 7.5 vCPU-hours."]}}